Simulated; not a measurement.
{"formula": "LiGeVO5", "space_group": "P2_1/m", "property": "spin–orbit splittings at the band edges", "method": {"name": "r²SCAN with spin–orbit coupling", "program": "dft", "known_error": "In our tests on 11 semiconductors with no atom heavier than tellurium, r²SCAN's split-off energies were typically 5% under the measured ones (in Carrier and Wei, arXiv:cond-mat/0403409), while its gaps are usually too narrow, and its spin splittings have had only one test against measurement (Sakano et al., arXiv:1205.3005)."}, "notes": ["The bands, and so the gap, were made self-consistent with spin–orbit coupling, with no atom moved.", "The crystal has an inversion, which with time reversal keeps every level twofold, so no band's spins are split.", "Coordinates of k are in the reciprocal axes of the conventional cell.", "The remaining notes are on the crystal's structure and ground state.", "In a chromate or an alkali metal's vanadate, the gap in r²SCAN can be too wide, as four were by 15 to 23% in our tests."], "caution": "The crystal's structure or ground state is in some doubt; see the notes after the results.", "values": {"r²SCAN_gap_without_the_coupling_eV": 2.54, "r²SCAN_gap_with_the_coupling_eV": 2.54, "valence_top_at": "Γ", "conduction_bottom_at": "near k = (0, 0.42, 0.5)", "valence_spin_splitting_meV": 0, "valence_spin_splitting_coefficient_α_eV_Å": 0, "conduction_spin_splitting_meV": 0, "conduction_spin_splitting_coefficient_α_eV_Å": 0}, "structure": {"cell": {"a": 4.693, "b": 6.304, "c": 6.529, "beta": 94.64}, "sites": [["Li", "2a", 0, 0, 0], ["Ge", "2e", 0.4777, 0.25, 0.7522], ["V", "2e", 0.6113, 0.25, 0.2491], ["O", "2e", 0.2736, 0.25, 0.1876], ["O", "2e", 0.6423, 0.25, 0.5216], ["O", "2e", 0.7412, 0.25, 0.955], ["O", "4f", 0.2577, 0.0257, 0.7659]], "relaxed_in": "r²SCAN", "starting_structure": "a calculated one from the Alexandria database"}, "ground_state": {"method": "r²SCAN", "program": "dft", "energy_above_hull_meV_per_atom": 53, "magnetic_order": "none"}, "notes_on_the_results": {"notes": ["Without the coupling, neither edge is a threefold level that lies clear of the other bands, so no split-off energy is given.", "The remaining notes are on the crystal's structure and ground state.", "Learned potentials relaxed some other structures of this formula and put them higher, and DFT didn't calculate them, so one may still be lower."]}, "run_times": {"this_property": ["r²SCAN+SOC single point with band energies (16 atoms, 48 k-points, with a search for the band edges over many further k-points): 23 s on 16 vCPUs (Intel Xeon)."]}}